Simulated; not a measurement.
{"formula": "CuSi64", "space_group": "R-3m", "property": "surface energy and work function", "of": {"face": "(1 1 -2 0)", "terminations": ["CuSi16, with 16 Si at 1.94 Å beneath it as cut", "16 Si, with 16 Si at 1.92 Å and 16 Si at 3.84 Å beneath it as cut"]}, "method": {"name": "r²SCAN on a slab", "program": "dft", "known_error": "In our r²SCAN tests, work functions were 0.2 eV too low on average and up to 0.7 (37 faces of 16 crystals), and five elements' mean surface energies within 21% of measurement; compounds' are untested."}, "notes": ["The surface stress is rough: in our test on one face of a metal, it went from 0.8 to 1.9 N/m with the mesh and the thickness.", "The cut breaks 9.5 Si–Si (2.36 to 2.46 Å) and 1.2 Cu–Si (2.35 Å) bonds per nm², for the two new faces together.", "The slab's two sides differ, so its energy and stress are their means, and any pair of numbers is in the order of the terminations.", "The slab is bare and stoichiometric. A learned potential (PET-OMat) chose its cut and starting positions, from which r²SCAN relaxed it, with its middle held. A reconstruction may have been missed, and no other thickness was tried."], "structure": {"cell": {"a": 15.425, "c": 18.892}, "sites": [["Cu", "3a", 0, 0, 0], ["Si", "6c", 0, 0, 0.186], ["Si", "6c", 0, 0, 0.3113], ["Si", "18h", 0.0831, 0.9169, 0.3538], ["Si", "18h", 0.083, 0.917, 0.4787], ["Si", "18h", 0.0839, 0.9161, 0.8535], ["Si", "18h", 0.0867, 0.9133, 0.9783], ["Si", "18h", 0.1649, 0.8351, 0.6434], ["Si", "18h", 0.1665, 0.8335, 0.5189], ["Si", "36i", 0.0003, 0.2505, 0.8119], ["Si", "36i", 0.0004, 0.2501, 0.3128]], "relaxed_in": "r²SCAN", "starting_structure": "a calculated one from the Open Quantum Materials Database", "slab": {"atoms": 130, "thickness_A": 15.4, "surface_cell": {"a": 10.91, "b": 15.43, "gamma": 90.0}}}, "values": {"mean_surface_energy_J_per_m2": 1.65, "work_function_eV": [4.82, 4.94], "mean_tensile_surface_stress_averaged_over_directions_N_per_m": 0.4, "outer_atoms_move_out_from_slab_middle_A": [{"Si": {"least": -0.5, "greatest": 0.28}, "Cu": 0.88}, {"Si": {"least": -0.51, "greatest": 0.3}}]}, "ground_state": {"method": "r²SCAN", "program": "dft", "energy_above_hull_meV_per_atom": 30, "magnetic_order": "none"}, "notes_on_the_results": {"notes": ["Another cut of this face gives 1.65 J/m², as the mean of its two sides.", "The remaining notes are on the crystal's structure and ground state.", "The ground state's Fermi level lies about 0.2 eV above a gap of about 0.6 eV, with 1 electron between them for every 65 atoms."]}, "run_times": {"this_property": ["The learned potential PET-OMat, first guess at the structure, which DFT may not use (65 atoms): 8 s on 4 vCPUs (Intel Xeon).", "The learned potential PET-OMat, screening and relaxations of candidate slabs, 6 runs: from 12 s (at most 112 atoms) to 17 min (at most 200 atoms, 11 faces) on 16 vCPUs (AMD EPYC), summing to 26 min.", "r²SCAN relaxation in a fixed cell (65 atoms, 16 k-points, cell with vacuum, 6 steps): 5 s on one H100 GPU.", "r²SCAN relaxation in a fixed cell, 3 runs (130 atoms, 12 k-points, cell with vacuum): from 75 s (5 steps) to 5.9 min (7 steps) on 16 vCPUs, summing to 9.5 min.", "r²SCAN single point, 7 runs: from 30 s (65 atoms, 25 k-points, cell with vacuum) to 4.6 min (130 atoms, 20 k-points, cell with vacuum) on 16 vCPUs, summing to 19 min.", "Together these used 15 vCPU-hours and 5 s of an H100.", "These runs were for 4 cuts of its faces together."]}}